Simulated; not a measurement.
{"formula": "Hg2SnF8", "space_group": "C2/m", "property": "refractive index and optical absorption", "method": {"name": "r²SCAN by independent particles, moved to HSE06's gap, without excitons, local fields, phonons or spin–orbit coupling", "program": "dft", "known_error": "In our tests on 54 crystals with direct gaps over 1.2 eV, it missed the refractive index measured below the gap by 3% on average, while Abbe numbers were about a quarter too high, and absorption near the edge was often only half the measured."}, "notes": ["If p, d or f levels of Hg form a band edge, spin–orbit coupling mixes them, which can brighten a weak or forbidden transition, though not one that parity forbids, and can shrink the spread between polarisations.", "The onsets share the error of HSE06's gap. In our tests on 31 oxides and halides of Zn, Cd, Ga, In, Ge, Sn or Sb, HSE06's gap was nearly always narrower than the measured one, by 0.55 eV on average.", "The remaining notes are on the crystal's structure and ground state.", "The gap of a halide in r²SCAN is typically 25 to 35% too narrow, by our tests.", "With spin–orbit coupling a gap in r²SCAN is usually too narrow, so it needn't be nearer the real one than the gap without."], "caution": "Some of these results are doubtful; see the notes after them.", "structure": {"cell": {"a": 9.487, "b": 7.536, "c": 4.668, "beta": 108.27}, "sites": [["Hg", "4i", 0.3437, 0, 0.6408], ["Sn", "2a", 0, 0, 0], ["F", "4i", 0.1257, 0, 0.7371], ["F", "4i", 0.4101, 0, 0.201], ["F", "8j", 0.1348, 0.1812, 0.2495]], "relaxed_in": "r²SCAN", "starting_structure": "a calculated one from the Alexandria database"}, "values": {"refractive_index_at_long_wavelengths": 1.63, "electronic_permittivity": 2.65, "refractive_index_at_589_nm": 1.65, "refractive_index_at_589_nm_by_polarisation": {"along b": 1.61, "at 44° from c": 1.67, "at 25° from a": 1.68}, "birefringence_at_long_wavelengths": 0.063, "birefringence_at_589_nm": 0.069, "abbe_number": 37, "onset_of_direct_absorption_at_1_per_μm_eV": 4.05, "onset_above_band_gap_eV": 0.67, "onset_of_direct_absorption_at_10_per_μm_eV": 5.37, "direct_absorption_at_589_nm_per_μm": 0, "efficiency_of_an_ideal_solar_cell_0.5_μm_thick_by_direct_absorption_percent": 0.1}, "ground_state": {"method": "r²SCAN", "program": "dft", "energy_above_hull_meV_per_atom": 6, "magnetic_order": "none"}, "notes_on_the_results": {"notes": ["Every transition is moved up by 1.28 eV, which makes the least direct gap 3.79 eV, as in HSE06. The band gap in HSE06 is 3.37 eV, and without phonons nothing is absorbed between the two.", "The transition across r²SCAN's least direct gap, at Γ, is forbidden or nearly so: its Kane energy 2|p|²/m is under 0.01 eV. The first transition at that point whose mean Kane energy is 1 eV or more lies 0.79 eV higher.", "Some polarisation reaches 1 per μm at 3.89 eV, and at 4.54 eV all of them do, a spread of 0.66 eV. The first polarisation lies at 4° from c and the last perpendicular to the bc plane, 87° apart.", "Up to 11 eV, the mean ε₂, smoothed by 0.1 eV, has a peak of 2.0 at 8.7 eV.", "Spin–orbit coupling, which is left out, narrows the least direct gap by 0.16 eV, and may move the onsets by as much."]}, "run_times": {"this_property": ["HSE06 single point with band energies (11 atoms, 60 k-points, bands at 5 k-points): 15 s on 16 vCPUs (Intel Xeon).", "r²SCAN single point with independent-particle optics (11 atoms, 120 k-points, 60-point k-mesh for the optics, 90 bands, k·p interpolation between the k-points): 32 s on 4 vCPUs (AMD EPYC).", "r²SCAN single point with independent-particle optics (11 atoms, 120 k-points, 1 k-point for the optics, 19 empty bands): 11 s on 4 vCPUs (AMD EPYC).", "Together these used 6.9 vCPU-minutes."]}}